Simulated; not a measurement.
{"series": "Capture at the levels of Au_Si–Na_i in silicon", "what_changes": "the charge", "about": "These values are gathered from the members' own records, and the series may have further members that aren't given here. A pair of members is compared in the methods that have both. The methods disagree on it if two put it in opposite orders, each by more than any stated margin, and it's otherwise too close to tell if one is within that margin. Signs are counted likewise. A percentage is null where the mean size is within the margin. Agreement between methods doesn't show that they're right.", "quantities": [{"quantity": "the level above the valence band, in eV", "methods_and_checks": ["DFT, in supercells of 120 to 224 sites, with the screened hybrid HSE06, r²SCAN with 1/ε∞ of exact exchange (DD-r²SCAN), the middle-range hybrid HISS and plain r²SCAN. Each has its own band edges and its own curves, along the line between the two charges' minima. A small v is a vacancy. HSE06's levels passed their lab check, missing 55 measured ones, mostly in Si, Ge and GaN, by 0.13 eV on average (10% of the gap), while HISS's and r²SCAN's failed it. HSE06's differences within a host missed by 0.14 eV, nearly their own mean size, its only three in oxides were about 0.4 eV too shallow, and no gate oxide or silicon nitride was checked."], "members": [{"member": "(+1/0)", "note": "Its own record has further notes.", "HSE06": 0.28, "DD-r²SCAN": 0.3, "HISS": 0.41, "r²SCAN": 0.15}, {"member": "(0/-1)", "note": "Its own record has further notes.", "HSE06": 0.73, "DD-r²SCAN": 0.69, "HISS": 0.84, "r²SCAN": 0.54}], "agreement": {"margin": 0.03, "all methods": {"on_each_member's_sign": {"agree": 2, "disagree": 0}, "on_each_pair's_order": {"disagree": 0}}, "DD-r²SCAN against HSE06": {"on_each_member's_sign": {"agree": 2, "disagree": 0}, "on_each_pair's_order": {"disagree": 0}, "mean_difference": -0.01, "mean_absolute_difference_as_percent_of_the_mean_size": 5.9, "mean_absolute_difference_in_changes_between_members_as_percent_of_their_mean_size": 13.3}, "HISS against HSE06": {"on_each_member's_sign": {"agree": 2, "disagree": 0}, "on_each_pair's_order": {"disagree": 0}, "mean_difference": 0.12, "mean_absolute_difference_as_percent_of_the_mean_size": 23.8, "mean_absolute_difference_in_changes_between_members_as_percent_of_their_mean_size": 4.4}, "r²SCAN against HSE06": {"on_each_member's_sign": {"agree": 2, "disagree": 0}, "on_each_pair's_order": {"disagree": 0}, "mean_difference": -0.16, "mean_absolute_difference_as_percent_of_the_mean_size": 31.7, "mean_absolute_difference_in_changes_between_members_as_percent_of_their_mean_size": 13.3}}}, {"quantity": "the mean of the two charges' relaxation energies, in eV", "methods_and_checks": ["DFT, in supercells of 120 to 224 sites, with the screened hybrid HSE06, r²SCAN with 1/ε∞ of exact exchange (DD-r²SCAN), the middle-range hybrid HISS and plain r²SCAN. Each has its own band edges and its own curves, along the line between the two charges' minima. A small v is a vacancy. These missed their lab check: 20 in HSE06, mostly in GaN, were too large by 0.17 eV on average (53% of their mean), as an offset and not a factor, though changes within a host were good to 28%."], "members": [{"member": "(+1/0)", "note": "Its own record has further notes. r²SCAN's rests on an extended curve.", "HSE06": 0.12, "DD-r²SCAN": 0.12, "HISS": 0.14, "r²SCAN": 0.1}, {"member": "(0/-1)", "note": "Its own record has further notes.", "HSE06": 0.16, "DD-r²SCAN": 0.15, "HISS": 0.18, "r²SCAN": 0.09}], "agreement": {"margin": 0.03, "all methods": {"on_each_member's_sign": {"agree": 2, "disagree": 0}, "on_each_pair's_order": {"agree": 0, "disagree": 0}}, "DD-r²SCAN against HSE06": {"on_each_member's_sign": {"agree": 2, "disagree": 0}, "on_each_pair's_order": {"agree": 0, "disagree": 0}, "mean_difference": -0.005, "mean_absolute_difference_as_percent_of_the_mean_size": 3.6, "mean_absolute_difference_in_changes_between_members_as_percent_of_their_mean_size": 25.0}, "HISS against HSE06": {"on_each_member's_sign": {"agree": 2, "disagree": 0}, "on_each_pair's_order": {"disagree": 0}, "mean_difference": 0.02, "mean_absolute_difference_as_percent_of_the_mean_size": 14.3, "mean_absolute_difference_in_changes_between_members_as_percent_of_their_mean_size": 0.0}, "r²SCAN against HSE06": {"on_each_member's_sign": {"agree": 2, "disagree": 0}, "on_each_pair's_order": {"agree": 0, "disagree": 0}, "mean_difference": -0.045, "mean_absolute_difference_as_percent_of_the_mean_size": 32.1, "mean_absolute_difference_in_changes_between_members_as_percent_of_their_mean_size": 125.0}}}, {"quantity": "the classical barrier to capturing an electron, in eV, where the level is in the gap and the curves give one under 2.5", "methods_and_checks": ["DFT, in supercells of 120 to 224 sites, with the screened hybrid HSE06, r²SCAN with 1/ε∞ of exact exchange (DD-r²SCAN), the middle-range hybrid HISS and plain r²SCAN. Each has its own band edges and its own curves, along the line between the two charges' minima. A small v is a vacancy. These missed their lab check: half of 16 in HSE06 were 0.12 to 2.3 eV where the measured activation energy is under 0.09, so a high one doesn't show that the real capture is slow."], "members": [{"member": "(+1/0)", "note": "Its own record has further notes. HSE06's is not found, as too few points count. HISS's rests on an extended curve."}, {"member": "(0/-1)", "note": "Its own record has further notes.", "r²SCAN": 0.09}]}]}